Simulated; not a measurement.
{"formula": "Ta3WSe2S6", "space_group": "Imm2", "property": "band gap", "method": {"name": "HSE06, without phonons or spin–orbit coupling", "program": "dft", "known_error": "In our tests HSE06 left no gap in two magnets that are measured to have one of about 1 eV or more."}, "notes": ["The calculation keeps the crystal's symmetry, so it could miss a gap that needs orbitals or charges to order, or atoms to pair.", "Spin–orbit coupling, which is left out, can open a gap in a partly filled 4d or 5d shell.", "An atomic sphere holds only a third to three quarters of a 4d or 5d ion's spin.", "The remaining notes are on the crystal's structure and ground state.", "The magnetic orders were compared without spin–orbit coupling, which is strong on Ta, and can change which is lowest.", "r²SCAN+rVV10 can give a metal moments that are too large, or that the real one lacks, and can choose the wrong order."], "structure": {"cell": {"a": 3.324, "b": 24.84, "c": 5.748}, "sites": [["Ta", "2a", 0, 0, 0], ["Ta", "4d", 0, 0.2499, 0.0079], ["W", "2b", 0, 0.5, 0.0078], ["Se", "4d", 0, 0.3198, 0.6754], ["S", "4d", 0, 0.0607, 0.3428], ["S", "4d", 0, 0.1885, 0.6752], ["S", "4d", 0, 0.438, 0.3337]], "relaxed_in": "r²SCAN+rVV10", "starting_structure": "a calculated one, made by putting other elements into a structure from the Materials Project or the Crystallography Open Database and relaxing it with the learned potential PET-OMat"}, "values": {"band_gap_eV": 0.0, "sizes_of_the_largest_moments_within_atomic_spheres_μB": {"Ta": 0.37}}, "ground_state": {"method": "r²SCAN+rVV10", "program": "dft", "energy_above_hull_meV_per_atom": 19, "band_gap_eV": 0.0, "band_gap_with_spin_orbit_eV": 0.0, "magnetic_order": "antiferromagnetic"}, "run_times": {"this_property": ["HSE06 single point with band energies, 2 runs (24 atoms, 45 k-points, bands at 8 k-points, spin-polarised): 2.8 to 6.7 min each on 32 vCPUs (AMD EPYC).", "PBEsol+U single point, 6 runs (24 atoms, 10 k-points, spin-polarised): 18 to 27 s each on 4 vCPUs (AMD EPYC), summing to 2.0 min.", "PBEsol+U search for the lowest filling of the orbitals (24 atoms, 10 k-points, spin-polarised, light settings): 55 s on 4 vCPUs (AMD EPYC).", "Together these used 5.2 vCPU-hours."]}}